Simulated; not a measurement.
{"formula": "ZrRu3Al2", "space_group": "P4/mmm", "property": "optical response and colour of a metal", "method": {"name": "r²SCAN", "program": "dft", "known_error": "In our tests on 21 metals, its reflectance near 633 nm missed the measured one by 4 percentage points in the median, but by 19 to 28 in copper, TiN and AuAl₂, and in an earlier test by 38 in VN."}, "notes": ["The spectrum is that of independent particles, without local fields or spin–orbit coupling. The free electrons' damping isn't calculated, but taken as 0.1 eV. The transitions between bands are smeared by 0.1 eV, and their lifetimes, which would smooth peaks and dips, are left out.", "A reflectance is a flat surface's at normal incidence, and the colour is that of its mirror reflection in daylight. They and ε are means over polarisations. The film is free-standing and has that mean ε, and the sunlight is AM1.5G. The sphere is far smaller than the wavelength, and a value for a range is a mean over photon energy. The dip is the lowest clear local minimum from 390 to 750 nm, and its place is only rough.", "The lowest plasmon is taken as the first energy at which ε₁ rises through zero with an ε₂ under 2, or under 5 if that zero is sharp. The strongest peak of energy loss can lie far higher. Over 8 eV ε₁ often grazes zero, so the plasmon can be many eV wide, and another zero could have counted. Its energy hasn't been tested against measurement."], "values": {"unscreened_plasma_energy_of_free_electrons_eV": 5.82, "least_unscreened_plasma_energy_over_polarisations_eV": 5.64, "polarisation_of_plasmon_and_onset": "none, as they are those of the mean ε", "lowest_plasmon_eV": 21.41, "interband_onset_eV": null, "reflectance_percent": {"450 nm": 48, "550 nm": 41, "633 nm": 40, "650 nm": 39}, "permittivity_at_633_nm": {"ε1": 6.7, "ε2": 13}, "dip_in_reflectance": {"wavelength_nm": 720, "reflectance_percent": 36}, "interband_ε2": {"0.5 eV": 36, "0.75 eV": 19, "1 eV": 12, "1.25 eV": 8.3, "1.5 eV": 7.7, "2 eV": 12, "3 eV": 18, "5 eV": 10}, "colour_CIELAB": {"L*": 70, "a*": 1, "b*": -7, "C*": 7}, "sunlight_absorbed_by_an_opaque_piece_percent": 45, "daylight_through_a_10_nm_film_percent": 32, "width_of_hyperbolic_range_eV": 0.0, "absorption_of_a_small_sphere_in_water_um2_per_um3": {"400 to 700 nm": 11, "700 to 1350 nm": 10}, "mean_interband_ε2_from_800_to_2500_nm": 15}, "structure": {"cell": {"a": 3.112, "c": 9.08}, "sites": [["Zr", "1a", 0, 0, 0], ["Ru", "1d", 0.5, 0.5, 0.5], ["Ru", "2h", 0.5, 0.5, 0.1806], ["Al", "2g", 0, 0, 0.343]], "relaxed_in": "r²SCAN", "starting_structure": "a calculated one from the Alexandria database"}, "ground_state": {"method": "r²SCAN", "program": "dft", "energy_above_hull_meV_per_atom": 45, "magnetic_order": "none"}, "notes_on_the_results": {"notes": ["The free electrons' plasma energy is 5.82 eV (5.9 across c and 5.6 along c). The mean ε₁ first rises through zero at 1.53 eV, but with an ε₂ of 8.7 that is too damped to count as a plasmon. The lowest zero that is sharp, or has little loss, is the plasmon at 21.41 eV. By axis, the lowest plasmons are: none under 8 eV (a zero at 1.44 eV is too damped) across c and 1.68 eV along c.", "Up to 8 eV, the mean ε₂ of the transitions between bands has a local peak of 19 at 2.8 eV. It is already over 1 at 0.3 eV, the lowest energy that is looked at, so no onset is given. A clear window, in which it stays under 1 just above the plasmon, is looked for only where the plasmon lies under 5 eV.", "At 633 nm, by axis, ε is 6.8 + 15i across c and 6.5 + 7.7i along c. Depending on the polarisation, it reflects 44% across c and 32% along c, a contrast of 13 points by the unrounded values.", "Between 0.5 and 5 eV, a small sphere of it in water absorbs with its most prominent peak at 1.58 eV, where its cross-section for each volume is 19 μm² per μm³ and ε is −3.5 + 4.8i for the polarisation that absorbs most. By 5 eV that cross-section has risen further, to 54. The sphere's plasmon needs ε₁ near −3.5 and a small ε₂.", "From 3.72 eV to 4.16 eV, ε₁ is negative for one polarisation and positive for another, and that is the widest of several such stretches. But to count as hyperbolic it has to be larger in size than ε₂ in both, and no such range is 0.05 eV wide. Within that stretch it comes nearest at 3.88 eV, where ε is −1.2 + 14i across c and 4.6 + 17i along c."]}, "run_times": {"this_property": ["r²SCAN single point with independent-particle optics (6 atoms, 726 k-points, 363-point k-mesh for the optics, 82 bands, k·p interpolation between the k-points): 40 s on 4 vCPUs (AMD EPYC)."]}}